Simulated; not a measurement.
{"formula": "MoFe4Pt", "space_group": "F-43m", "property": "orbital make-up of the electronic states", "method": {"name": "r²SCAN, with Löwdin's projections of the states", "program": "our DFT code", "known_error": "In our tests on 61 crystals, our DFT code and VASP agreed within 0.05 eV on a centre and 1 point on a share nine times in ten, but another choice of orbitals often changes a share by 10 to 60% of itself, and typically moves a centre by 0.1 eV, or by 0.3 for an early metal's d and 0.7 for a metal's p."}, "notes": ["Our DFT code projects the states on free atoms' orbitals, made orthogonal by Löwdin's method, and our own script averages over energy, so counts and shares are approximate.", "A shell's centre is the mean energy of the middle 80% of its filled states, over all its element's atoms, and its marks are the means around their 10% and 90% points. Its count includes its share of the bonds, so a formally empty shell has one too.", "Energies are from the Fermi level, and states are counted down to −12 eV, or −17 for Mo 4d. A shell may have gaps between its marks, so its centre is a mean and needn't be a level. Weight in a distant band can pull a mark far out, and the centre too.", "Densities of states are of both spins, and are converged to about 5%, except beside narrow peaks and in dips. Those at the Fermi level are averaged over about 0.1 eV, so beside a steep edge they take in its tail.", "The rest of the states lies in shells that aren't named, such as most elements' outer s, or in no orbital, as between the atoms. Most metals' empty p shells aren't projected on, so their neighbours' counts and shares take in part of that weight.", "These states are calculated without spin–orbit coupling, which would split Pt 5d.", "The remaining notes are on the crystal's structure and ground state.", "r²SCAN puts the magnetic metals Cr, Fe and Co too low in energy beside many of their compounds, so one that has been made can seem unstable, most of all where that element is among its competing phases.", "r²SCAN can give a metal moments that are too large, or that the real one lacks, and can choose the wrong order."], "values": {"filled_shells": {"Mo 4d": {"electrons_per_atom": 5.3, "centre_eV": -2.83, "lower_mark_eV": -5.5, "upper_mark_eV": -0.5}, "Fe 3d": {"electrons_per_atom": 6.8, "centre_eV": -2.69, "lower_mark_eV": -5.0, "upper_mark_eV": -0.8}, "Pt 5d": {"electrons_per_atom": 9.0, "centre_eV": -3.86, "lower_mark_eV": -5.5, "upper_mark_eV": -1.4}}, "states_at_the_fermi_level_per_eV_per_atom": 0.58, "mean_states_per_eV_per_atom_in_ranges_from_the_fermi_level": {"−1.5 to 0 eV": 1.02, "−0.3 to 0 eV": 0.6, "0 to 0.3 eV": 0.7, "0 to 1.5 eV": 0.81}, "shares_at_the_fermi_level_percent": {"Fe 3d": 63, "Mo 4d": 20, "Pt 5d": 6, "the rest": 11}, "states_at_the_fermi_level_per_eV_per_atom_of_its_element": {"Mo 4d": 0.71, "Fe 3d": 0.55, "Pt 5d": 0.2}}, "structure": {"cell": {"a": 6.743}, "sites": [["Mo", "4a", 0, 0, 0], ["Fe", "16e", 0.6257, 0.6257, 0.6257], ["Pt", "4c", 0.25, 0.25, 0.25]], "relaxed_in": "r²SCAN", "starting_structure": "a calculated one from the Alexandria database"}, "ground_state": {"method": "r²SCAN", "program": "our DFT code", "energy_above_hull_meV_per_atom": 119, "magnetic_order": "ferrimagnetic"}, "notes_on_the_results": {"notes": ["Within 1.5 eV of the Fermi level the density of states, per eV and atom and averaged over about 0.1 eV, is highest (1.74) at the lower end of that range. Within 1.5 eV of the Fermi level it is lowest (0.44) at +0.50 eV."]}, "run_times": {"this_property": ["Our DFT code, r²SCAN single point with density of states (6 atoms, 9×9×9 k-mesh, 17×17×17 k-mesh for the density of states, spin-polarised): 75 s on 4 vCPUs (AMD EPYC)."]}}